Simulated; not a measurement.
{"compound": "Fe(C5H4Br)2", "formula": "C10H8Br2Fe", "g_per_mol": 343.8, "ligands_with_charges_guessed_from_their_bond_lengths": {"C5H4Br": "Brc1ccc[cH-]1, bound by 5 C"}, "crystal": "The start is a measured structure (at 100 K, Hnetinka et al., 2004, doi:10.1107/S1600536804028429; COD 2204793). As it's used here, it's in P2_1 and is made of molecules, with 2 C10H8Br2Fe in a primitive cell.", "method": "Plane-wave PAW DFT in VASP 6.6.1, at 520 eV, without spin–orbit coupling. rev-vdW-DF2 relaxed the crystal, with its cell and in its starting symmetry unless a mode at Γ proved clearly unstable, and the free molecule. r²SCAN-D4, r²SCAN+rVV10 and, in all but the dearest crystals, PBE0-D4 are single points on those structures. The compound is taken to stay this crystal and to evaporate whole: melting, other crystal forms, the loss of a ligand and decomposition weren't calculated, so a value doesn't show that it can be sublimed. Each molecule is in a cube that keeps it over 9 Å from its images, with a dipole correction. The crystal's k-mesh is 3×2×2 for its energies, in a primitive cell of 6.2×7.8×10.0 Å. PBE0's exact exchange is cut off at 7 Å in both phases. No larger or smaller molecule was tried in the vapour. Every method shares rev-vdW-DF2's harmonic vibrations. The crystal has no thermal expansion or disorder, which overstates the entropy of sublimation and the pressure. The gas is ideal, with one conformer and any mirror image. Above its melting point the real pressure is the liquid's, which is lower. The vibrations come from finite differences, of 0.007 Å in the gas and 0.007 Å in the crystal, in a cell of 168 atoms at one k-point, with Phonopy and no dipole–dipole correction. Imaginary modes count as real, and none as under 8 cm⁻¹. By our own approximation, each group that can turn has a weak further spring, so that its entropy tends to a free rotor's and doesn't grow without limit.", "known_errors": ["In a check against measurements, rev-vdW-DF2 met our marks for enthalpies and temperatures, but missed our mark for changes between like compounds. They're mostly halides, carbonyls, cyclopentadienyls and β-diketonates, with no amide or alkoxide. Some vibrations, single points and gases' shapes were redone after its first scores.", "On 69 measured crystals the enthalpy's mean error was 13% in rev-vdW-DF2, 13% in r²SCAN-D4, 19% in r²SCAN+rVV10 and 11% in PBE0-D4, with biases of +8%, +3%, +17% and +3%. Part of that is the measurements', as two of one compound differ by 13% on average, in the 39 that have several. In rev-vdW-DF2 the change between 92 like pairs was off by 14 kJ/mol (81% of its mean size), with the right sign in 40 of the 53 changes of 10 kJ/mol or more.", "On 29, the kelvins at which a measured pressure is reached were off by 8%, 12%, 8% and 12%, in that order of methods, and the pressures by a mean 1.0, 1.6, 1.0 and 1.7 powers of ten. For the 16 metal-organics, hypothetical packings included, log10 of the calculated pressure over the measured one averaged +1.2, +1.9, +0.1 and +2.4, and 9 M(acac)3's entropies of sublimation were 12 to 20% too high, which r²SCAN+rVV10's high enthalpies offset.", "Hypothetical packings were off by 24% in 25 enthalpies and 15% in 6 temperatures, in rev-vdW-DF2. The worst temperature, ZrBr4's, was off by -44%.", "A second DFT program, our DFT code, repeated 44 early crystals' static energies on the same structures. It differed by a mean 1.5% in r²SCAN+rVV10, but was always lower in rev-vdW-DF2: by 4 to 7% for compounds with carbon, and by up to 18% for halides.", "In small crystals, 680 eV (six tested) or finer grids (five) moved the static energies by 0.6% at most. Another 3 Å on the least vacuum and the mesh's least repeat (eleven) moved them by up to 0.3%, or 2% in SbI3. A larger cell for the vibrations moved six crystals' entropies by up to 1.6%, and their lowest optical modes by up to 7%, but in 39 whose first cell had forces of over 0.04 eV/Å it moved the entropy by up to 6%, and in 17 of those a low mode by 10 to 58%. ", "For a random 30 early molecules of over 35 atoms, a longer search of the gas's shapes, from another seed, gained at most 0.6 kJ/mol (0.3% of the static energy). "], "spin": {"net_unpaired_electrons": "0", "about": "No other spin of the crystal's own molecule was calculated."}, "sublimation": [{"change": "Fe(C5H4Br)2, crystal → Fe(C5H4Br)2, gas", "static_energy_kJ_per_mol": {"rev-vdW-DF2": 100.1, "r²SCAN-D4": 87.6, "r²SCAN+rVV10": 103.0, "PBE0-D4": 91.5, "range": "15.4 kJ/mol, 16% of their mean size"}, "enthalpy_at_298_K_kJ_per_mol": {"rev-vdW-DF2": 95.7, "r²SCAN-D4": 83.1, "r²SCAN+rVV10": 98.5, "PBE0-D4": 87.1, "range": "15.4 kJ/mol, 17% of their mean size"}, "entropy_at_298_K_and_1_bar_J_per_mol_K": 207, "zero_point_change_kJ_per_mol": -1.6}], "vapour_pressure_over_the_crystal": {"°C": [25, 50, 100, 150], "log10_Pa": {"r²SCAN-D4": [1.2, 4.2, 5.5], "r²SCAN+rVV10": [-1.5, -0.1, 2.0, 3.6], "PBE0-D4": [0.6, 1.7, 3.6, 5.0]}, "K_at_which_it_is_133_Pa_(1_Torr)": {"rev-vdW-DF2": 366, "r²SCAN-D4": 317, "r²SCAN+rVV10": 377, "PBE0-D4": 332, "range": "60 K, 17% of their mean size"}}, "parts_of_the_first_static_energy_kJ_per_mol": {"parting_the_rigid_molecules_in_rev-vdW-DF2": 104.5, "their_relaxing_in_the_gas_in_rev-vdW-DF2": -4.3, "the_D4_term_of_r²SCAN-D4": 54.7, "the_D4_term_of_PBE0-D4": 98.7}, "in_rev-vdW-DF2": {"mean_bonds_Å": {"measured": {"Fe–C": 2.048}, "relaxed_crystal": {"Fe–C": 2.035}, "gas": {"Fe–C": 2.029}}, "crystal": {"density_g_per_cm3": 2.358, "short_contacts_between_molecules_Å": {"C···H": 2.62, "H···H": 2.18, "Br···C": 3.43}, "lowest_optical_modes_at_Γ_cm-1": "27 36 45 48 49 52 56 58 65 74 78 88", "space_group": "P2_1", "hall_symbol": "P 2yb", "cell_Å_and_degrees": [6.247, 10.003, 7.824, 90.0, 97.914, 90.0], "fractional_sites": "Br 0.0106 0.1171 0.5235; Br 0.1208 0.8782 0.2006; Fe 0.3637 0.2015 0.2223; C 0.3216 0.4015 0.2581; C 0.5006 0.3524 0.3763; C 0.6073 0.1350 0.0959; C 0.4308 0.1845 0.9753; C 0.1317 0.3281 0.2855; C 0.4237 0.2479 0.4776; C 0.5283 0.0293 0.1941; C 0.2412 0.1093 0.9972; C 0.1965 0.2343 0.4215; C 0.3031 0.0139 0.1311; H 0.3302 0.4778 0.1599; H 0.6672 0.3869 0.3862; H 0.7724 0.1725 0.1126; H 0.4382 0.2674 0.8862; H 0.9698 0.3411 0.2161; H 0.5190 0.1886 0.5771; H 0.6203 0.9725 0.2980; H 0.0798 0.1217 0.9266"}, "gas": {"Fe(C5H4Br)2": {"search": "The learned potential OrbMol-v2 relaxed 16 shaken starts, with any groups turned, and no other isomer tried. DFT relaxed the shape that it has in the crystal's start, and the potential's lowest. The second ended lower, by 3.0 kJ/mol. One ring was then turned halfway to its next atom and it was relaxed again, which gained under 0.3 kJ/mol, if anything.", "ligand_atoms_at_bonding_distance": "Fe has 10 C", "dipole_D": 2.63, "symmetry_within_0.3_Å": {"symmetry_number": 2, "is_chiral": true}, "lowest_modes_cm-1": "18 65 91 193 206 230 233 302 310 348 401 403", "structure_Å": "Br -1.575 1.667 1.675; Br 1.897 0.990 -1.866; Fe -0.137 -1.133 0.082; C 1.076 -1.526 1.671; C -0.166 -2.235 1.798; C -1.436 -1.447 -1.456; C -0.401 -2.442 -1.460; C 0.788 -0.125 1.581; C -1.233 -1.279 1.788; C -0.823 -0.157 -1.560; C 0.863 -1.775 -1.567; C -0.634 0.016 1.653; C 0.592 -0.369 -1.627; H 2.065 -1.975 1.621; H -0.280 -3.315 1.864; H -2.503 -1.637 -1.360; H -0.548 -3.516 -1.370; H 1.502 0.684 1.441; H -2.299 -1.482 1.857; H -1.321 0.810 -1.549; H 1.848 -2.234 -1.589"}}}, "run_times": ["r²SCAN single point on a molecule, to choose its spin, in VASP (21 atoms): 62 s on 16 vCPUs (AMD EPYC).", "rev-vdW-DF2 relaxation of a crystal and its cell in VASP (42 atoms): 278 s on 16 vCPUs (AMD EPYC).", "rev-vdW-DF2 force constants of a crystal by finite differences in VASP, 3 runs (168 atoms): 6,058 to 8,241 s each on 16 vCPUs (AMD EPYC, Intel Xeon).", "phonons and free energies from the force constants, in Phonopy (42 atoms): 3 s on 4 vCPUs (Intel Xeon).", "single points on a crystal, up to r²SCAN+rVV10, in VASP (42 atoms): 104 s on 16 vCPUs (Intel Xeon).", "single points on a crystal, up to PBE0, in VASP (42 atoms): 1,093 s on 16 vCPUs (Intel Xeon).", "rev-vdW-DF2 single point on a molecule in its crystal's shape, in VASP (21 atoms): 84 s on 16 vCPUs (Intel Xeon).", "a search of a molecule's shapes, with the learned potential OrbMol-v2 (21 atoms): 35 s on 8 vCPUs (Intel Xeon).", "rev-vdW-DF2 relaxation of a molecule in VASP, 3 runs (21 atoms): 550 to 717 s each on 16 vCPUs (AMD EPYC, Intel Xeon).", "rev-vdW-DF2 force constants of a molecule by finite differences in VASP (21 atoms): 2,023 s on 16 vCPUs (AMD EPYC).", "single points on a molecule, up to r²SCAN+rVV10, in VASP (21 atoms): 272 s on 16 vCPUs (Intel Xeon).", "single points on a molecule, up to PBE0, in VASP (21 atoms): 188 s on 16 vCPUs (AMD EPYC)."]}